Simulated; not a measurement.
{"formula": "Ca2ScSbO6", "space_group": "P2_1/c", "property": "refractive index and optical absorption", "method": {"name": "r²SCAN by independent particles, moved to HSE06's gap, without excitons, local fields, phonons or spin–orbit coupling", "program": "dft", "known_error": "In our tests on 54 crystals with direct gaps over 1.2 eV, it missed the refractive index measured below the gap by 3% on average, while Abbe numbers were about a quarter too high, and absorption near the edge was often only half the measured."}, "notes": ["If p, d or f levels of Sb form a band edge, spin–orbit coupling mixes them, which can brighten a weak or forbidden transition, though not one that parity forbids, and can shrink the spread between polarisations.", "The remaining notes are on the crystal's structure and ground state.", "The gap in r²SCAN is typically 20 to 30% too narrow, by our tests."], "values": {"refractive_index_at_long_wavelengths": 1.9, "electronic_permittivity": 3.6, "refractive_index_at_589_nm": 1.93, "refractive_index_at_589_nm_by_polarisation": {"perpendicular to the ab plane": 1.92, "along b": 1.93, "along a": 1.93}, "birefringence_at_long_wavelengths": 0.011, "birefringence_at_589_nm": 0.012, "abbe_number": 46, "onset_of_direct_absorption_at_1_per_μm_eV": 6.2, "onset_above_band_gap_eV": 0.42, "onset_of_direct_absorption_at_10_per_μm_eV": 6.51, "direct_absorption_at_589_nm_per_μm": 0, "efficiency_of_an_ideal_solar_cell_0.5_μm_thick_by_direct_absorption_percent": 0.0}, "structure": {"cell": {"a": 5.49, "b": 5.643, "c": 9.582, "beta": 124.95}, "sites": [["Ca", "4e", 0.2624, 0.05, 0.7497], ["Sc", "2a", 0, 0, 0], ["Sb", "2d", 0.5, 0, 0.5], ["O", "4e", 0.1616, 0.0329, 0.2574], ["O", "4e", 0.2581, 0.6972, 0.049], ["O", "4e", 0.3583, 0.2109, 0.0518]], "relaxed_in": "r²SCAN", "starting_structure": "a calculated one from the Materials Project"}, "ground_state": {"method": "r²SCAN", "program": "dft", "energy_above_hull_meV_per_atom": 0, "magnetic_order": "none"}, "notes_on_the_results": {"notes": ["Every transition is moved up by 1.18 eV, which makes the least direct gap 5.98 eV, as in HSE06. The band gap in HSE06 is 5.79 eV, and without phonons nothing is absorbed between the two.", "The transition across r²SCAN's least direct gap, at Γ, is weak: its Kane energy 2|p|²/m is 0.06 eV, as a mean over polarisations. That is summed over the 2 transitions within about 0.03 eV of the lowest. The first transition at that point whose mean Kane energy is 1 eV or more lies 0.53 eV higher.", "Some polarisation reaches 1 per μm at 6.13 eV, and at 6.31 eV all of them do, a spread of 0.18 eV.", "Up to 13 eV, the mean ε₂, smoothed, has peaks of 4.9 at 7.3 eV and 6.6 at 10.5 eV.", "The onsets share the error of HSE06's gap. In our tests on crystals other than halides to which it gave 4 to 6 eV, HSE06 missed 14 measured band gaps by 0.4 eV on average, nearly always too narrow, and 28 edges of absorption by as much, either way."]}, "run_times": {"this_property": ["HSE06 single point with band energies (20 atoms, 24 k-points, bands at 1 k-point): 53 s on 16 vCPUs (AMD EPYC).", "r²SCAN single point with independent-particle optics, 2 runs (20 atoms, 72 k-points): 20 s (1 k-point for the optics, 66 empty bands) and 7.4 min (85 empty bands) on 4 vCPUs (AMD EPYC).", "Together these used 45 vCPU-minutes."]}}